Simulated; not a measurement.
{"formula": "Y2Ta2GeSi", "space_group": "P4mm", "property": "magnetic ground state among collinear orders", "method": {"name": "r²SCAN", "program": "dft", "known_error": "On metals with no moment on V to Ni or in an f shell in our tests, it told rightly whether a magnet has a net moment or is an antiferromagnet in 4 of 7, gave moments to 7 of 18 that have no magnetic order, and made weak magnets' moments several times too large. Its competing phases and elements may have used any of our builds. Put on one zero, their energies agreed within 0.13 meV per atom in nine of ten, but about one magnetic run in fifty ended in another state."}, "notes": ["The moments are spins alone, and a site's is that within a sphere whose radius is about 0.4 of its atom's shortest bond.", "A label such as Y1 counts that element's sites, in the structure's order.", "The values with spin–orbit coupling rest on a further run, with no atom moved and the spins started along c. All the others leave it out.", "The polarisation is averaged over about 0.1 eV.", "r²SCAN can give a metal moments that are too large, or that the real one lacks, and can choose the wrong order."], "caution": "Some of these results are doubtful; see the notes after them.", "structure": {"cell": {"a": 3.997, "c": 7.853}, "sites": [["Y", "1a", 0, 0, 0], ["Y", "1b", 0.5, 0.5, 0.2952], ["Ta", "2c", 0.5, 0, 0.6521], ["Ge", "1a", 0, 0, 0.4083], ["Si", "1b", 0.5, 0.5, 0.8848]], "relaxed_in": "r²SCAN", "starting_structure": "a calculated one from the Open Quantum Materials Database"}, "values": {"magnetic_order": "ferromagnetic", "kind_of_order_is_decided_in_this_method": true, "net_moment_μB_per_formula_unit": 1.31, "magnetisation_T": 0.12, "site_moments_μB": {"Y1": 0.22, "Y2": 0.22, "Ta": 0.04}, "spin_polarisation_at_fermi_level_percent": 26, "with_spin_orbit": {"sizes_of_spin_moments_μB": {"Y": 0.21}, "net_spin_moment_μB_per_formula_unit": 1.28}, "without_it_on_the_same_k_points": {"sizes_of_spin_moments_μB": {"Y": 0.22}, "net_spin_moment_μB_per_formula_unit": 1.28}, "list_of_orders": [{"order": "parallel spins", "energy_meV_per_magnetic_atom": 0}, {"order": "spins opposed in all of the Y1–Y2 pairs at 6.21 Å", "energy_meV_per_magnetic_atom": 4.7}, {"order": "no moments", "energy_meV_per_magnetic_atom": 97}]}, "ground_state": {"method": "r²SCAN", "program": "dft", "energy_above_hull_meV_per_atom": 45}, "notes_on_the_results": {"notes": ["By their coarse meshes of k-points, the list's energies can be several meV off.", "This is the lowest state found from eight collinear starts. The list's distances and energies, per Y, are from rougher runs with fewer k-points, on the structure relaxed from parallel spins. With the full k-points, and relaxed only where that promised a gain, the best other state lies 10.1 meV per Y higher."]}}